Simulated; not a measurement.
{"film": "Ni2Al3", "face": "Ni₂Al₃(10-11)", "precursor": "Ni(iPr-dad)2", "co_reactants": ["AlH3(N(CH3)3)"], "abbreviations": {"iPr-dad": "1,4-diisopropyl-1,4-diazabutadiene, C8H16N2"}, "about": "A calculated cycle of thermal atomic layer deposition (ALD), in growth on one face of the film itself, so it says nothing of nucleation on another material. Its values are calculated, and use a measurement only where they say so. The precursor and the process may never have been tried, and volatility wasn't calculated. * marks an adsorbed species, (g) a gas and (s) a solid. Formulas show which atoms are joined, and no multiple bonds.", "caveat": "In rev-vdW-DF2's tests of this slab with Cl, CO and an adatom, a finer k-mesh than the energies' moved an energy of adsorption by up to 0.01 eV (0.9%), a wider cell (where the site was the same) by 0.01 eV (0.9%), and more held layers by 0.04 eV (2.9%), where the percentages are of those energies' mean size.", "series": ["Thermal ALD on Ni₂Al₃(10-11) with AlH3(N(CH3)3), in which the metal's precursor changes", "Thermal ALD on Ni₂Al₃(10-11) from Ni(iPr-dad)2, in which the co-reactant changes", "Thermal ALD from Ni(iPr-dad)2 and AlH3(N(CH3)3), in which the film or its face changes"], "conditions": "Ni(iPr-dad)2 at 10 Pa for 2 s, then AlH3(N(CH3)3) at 100 Pa for 10 s, each followed by 5 s in vacuum.", "method": {"slab": "The slab was cut from the crystal at rev-vdW-DF2's lattice (a = 4.023, c = 4.895 Å), and is 8.5 Å thick, with its lowest 56% of atoms held and Al outermost. In rev-vdW-DF2 it had the lowest surface energy of 27 endings of 9 low-index faces that aren't polar, each in its smallest cell, at chemical potentials midway between those of the film's equilibria with its two neighbouring solids.", "dft": "Plane-wave PAW DFT in our DFT code. Each adsorbed fragment and each step was calculated alone on a slab about 11 to 14 Å wide. Learned potentials proposed poses and paths, and rev-vdW-DF2 gave the structures and the adsorbates' harmonic vibrations. r²SCAN+rVV10, optB88-vdW and RPBE are single points on those. optB88-vdW is close kin to rev-vdW-DF2, so their agreement shows little. RPBE has no dispersion, and can leave a molecule unbound on those structures, which acts as a false barrier to its landing, so its kinetics means little for bulky precursors.", "network": "The steps were listed by rule: the loss of each ligand, the scissions of small fragments, chosen transfers of H and of ligands, and the ways to volatile products. A step outside that list may be faster. A metal complex or silane that any of our cycles doses is taken only in the pose in which it lands, even where a step makes it on the face. Some have a form that is lower by 0.2 to about 2 eV, so such a step can be far too slow. A larger ligand breaks down only by the one or two routes that a rough search with the learned potential PET-MAD found easiest, and takes H in one order. That choice matters: for one Ru precursor, adding other cycles' carbon fragments cut the growth 7 to 600 times, and the precursor's own deposition thousands of times. The co-reactant by itself runs on all this cycle's steps, which depend on the precursor's ligands, so its own deposit, and whether growth counts as self-limited, can differ greatly between cycles on one face.", "rates": "Harmonic transition-state theory, on the adsorbates' own modes less a saddle's lowest, with those under 50 cm⁻¹ raised to that, and ideal gases with their full entropy. There's no tunnelling, and equivalent paths count once. Diffusion and a molecule's landing in its adsorbed state are assumed to have no barrier. An atom joins or leaves a solid, with no barrier, as a bare adatom. On a flat face a lone one usually lies well above the solid, so the last ligand may leave more easily at a real step or island. A metal atom can also do so with one of the face's O, as at a kink, and in a further run with one halogen. Either can give etching, which may or may not be real. Where DFT's layers of a compound film's own elements, or of Al or Zn, gather into islands, atoms also pass straight between those and the solids, which can speed etching as well as growth, though a step's values are a lone adatom's. Other atoms first have to leave theirs.", "simulation": "Our own mean-field rate equations, with 15 sites a nm² and nothing fitted to measurements, ran from the clean face for up to 100 cycles. Residues can go on building up for thousands, so even a growth that isn't marked as still changing may later fall, or stop. By-products never return, one with a metal, Si or B but no C or H leaves no faster than its vapour pressure in that functional allows (where it isn't also a reactant, and the calculated solids and 100 Pa of O2 can make it up; RPBE's is often many powers of ten above the others', and can give false etching), and the face keeps its structure. In a cycle, residues stay on top and block the face, and a solid that their chemical potentials favour is only noted. The precursor was also run by itself, on the steps that all its cycles on this face share, and once more with its metal's carbides, nitrides, oxides and phosphides free to grow and one atomic layer of the film within reach. Any carbon of its own can also become graphite, with no barrier, in a third such run, and in no other. In those three its own O, and its N except on a nitride, are crowded as its other fragments are. No other solid has a surface of its own, so the model can miss the growth of an oxide that ends a real window. The cycles ended sooner only where they repeated exactly, or were very slow to integrate. Any others are marked as still changing if their deposit varied by over 5% plus 0.005 atoms a nm² in the last 30, unless they swing. A swing's mean can depend on the time steps. The metal and each calculated compound of the film's two elements can grow, with no barrier to nucleation or to mixing, though a bare metal atom reaches a compound only through its pure solid, and one atomic layer of the earlier film can react in each cycle, or in the whole of a reactant's run by itself. Many windows rest on that depth. Bare foreign adatoms that are under 1e-20 a site name no solid, unless the face also holds islands of them, or bare carbon chains.", "crowding": "A fragment's binding weakens as in DFT's layers of it, or of one with the same two or more atoms other than H, and steeply beyond the densest, which a small cell can make too sharp for a large ligand. Any other, and NH3, is raised by the layer's spreading pressure times its van der Waals footprint, and if it's volatile by at most its binding. Any attraction in DFT's layers is left out, unless single atoms gather into islands. A gas with a calculated vapour pressure counts as volatile above 1e-4 Pa, a sharp switch that can itself start or stop the growth. Only this cycle's own layers lend their curves, so another cycle on this face may crowd the same fragment differently. A molecule that may lie on top of the layer takes almost no room, so one that evaporates slowly can pile up past a layer. A metal complex's saddle is raised as its reactants are, and any other by the mean of its two sides. There are no hydrogen bonds between unlike species, so NH3 and H2O are hindered too much. In 5678 of our rev-vdW-DF2 calculations of a fragment or a saddle in a layer of another, made after this rule was chosen, the mean rise was 0.52 eV, and 0.80 eV by this rule, whose mean error was 0.50 eV (77% of the rises' mean size). 40% of those layers were of O, CO, Cl or F, and 75% on pure metals. A full layer can jam, since a step's products need their whole size in it, which can give a false lack of growth. Growth can be very sensitive to those sizes: making one residue 7% smaller cut one cycle's a hundredfold, and giving fragments that differ only in H their own sizes, in place of one, moved some onsets by over 200 K, in several functionals alike. The model also assumes that H crowds only H, that bare metal atoms crowd only each other, that a co-reactant's own O, N, halogen, Si, B, Al or Zn species crowd only each other (but for O beside a halide or oxide precursor), and that all the rest crowd each other. In DFT's layers those groups do crowd each other. The assumption stands in for a real layer's defects and for reactions on top of it, so the groups' amounts can add up to more than a real face holds. One further run has a single group. Where a layer was calculated in two cells, and its lone fragment binds more strongly in the wider one than in the narrower, that gain is left out, as is any smaller repulsion. Once off its Al, the alane's amine is crowded with the precursor's residues, on its own layer's curve, but is raised by at most its binding."}, "checks_against_measurements": ["This model missed our pass mark against published processes (70% of each outcome right, and temperatures within 50 K, better than guessing their median and 75% in order). So did an earlier version, whose cases guided its changes. It ran at its own doses, on flat faces, and is fitted to no case, but wasn't built blind to any. Growth counted, self-limited or not, at any temperature that the paper tried, unless one foreign solid stayed favoured. The figures are rev-vdW-DF2's. Its new cases are too few for a pass. Of 6 processes that grew the metal, it grew it in 3, but all of those are just old cases with one more dose. In 6 that grew an oxide or a nitride, it grew no metal, but nothing else either. For 7 precursors, its temperatures of decomposition were a mean 219 K from the published ones (42% of the absolute temperature; +162 K with its sign), or 120 K (23%; +40 K) if their carbon can become graphite, against 85 K for guessing their median. Many of the published ones are only upper bounds, and one is disputed. On the old cases, which are no test of the changes, it grew the metal in 19 of the 24 that did (RPBE in 4, and rev-vdW-DF2 in 2 if every adsorbate crowds every other), and wrongly in 3 of the 11 that didn't. It was off by 78 K (16%; +58 K) in 18 lowest reported temperatures of growth, against 47 K for guessing, and by 267 K (50%; +255 K) in 8 of decomposition, or 126 K (24%; +37 K) with graphite, against 86 K. Temperatures outside 50 to 650 °C count as those ends, and without graphite 9 of the 15 precursors didn't decompose below 650 °C. Most of the processes that grew the metal burn the ligands of Ru, Rh or Ir, and none confirms the model's growth from a chloride, or of a silicide or an aluminide.", "The model also missed our pass mark on published processes for Co, Cu, Ni, Pt, W and four nitrides, with no silicide or aluminide among them. They were listed beforehand, but the model was then changed after runs on closely related cycles, and a few weren't calculated. In rev-vdW-DF2 it grew the metal in 13 of 15 that did (7 if every adsorbate crowds every other, and 4 in RPBE), though two of those were only a Cu precursor's own decomposition. The count stayed at 13 until more of nitrogen's steps were added, which made it 14, but that came after these results had been seen, so the gain is no test. It grew the metal in just 2 of 12 more that had been set aside as poorer tests. It grew a conducting nitride in 2 of 10 that did, and only from 450 °C. Of 28 that gave an oxide, another nitride or nothing, it wrongly grew the conductor in 11 (4 with that crowding), and nothing in 14. With O₂ or O₃ as the only co-reactant, all 12 processes of Co, Cu, Ni and W really gave oxides, but it gave the metal in 7. It was off by a mean 122 K (23% of the absolute temperature; +89 K with its sign) in 11 lowest reported temperatures of growth, most of all on the nitrides, against 79 K for guessing their median. In 11 temperatures of decomposition, many only bounds and none on Cu or Ni, it was off by 264 K (51%; +264 K), or 135 K (26%; +84 K) with graphite, against 66 K. Those figures count as 650 °C the 2 that didn't grow below that, and the 7 that didn't decompose (1 with graphite).", "Against the tabulated enthalpies of 26 whole reactions of 12 precursors (halides, carbonyls and RuO₄), for each molecule of precursor, the mean absolute error was 1.57 eV (47% of the mean size) in rev-vdW-DF2, 1.59 (47%) in r²SCAN+rVV10, 1.94 (57%) in optB88-vdW and 1.76 (52%) in RPBE. Every one was too far uphill in every method, so the methods' spread doesn't show this error. VASP repeated three of them in all but RPBE, and was a further 0.05 to 0.36 eV uphill (2% to 13% of the error). In rev-vdW-DF2, 93 differences between them of over 0.3 eV (5.1 on average) were 15% off, and 95% had the right sign. So rev-vdW-DF2 missed our pass mark (0.5 eV and 15%). For 3 that burn two precursors' ligands, the mean absolute error was 5.53 eV (8.9% of the mean size) in rev-vdW-DF2, 4.46 (7.1%) in r²SCAN+rVV10, 5.67 (9.1%) in optB88-vdW and 4.88 (7.8%) in RPBE. So rev-vdW-DF2 missed our pass mark (the same).", "Against 15 barriers of small molecules on Ru, Rh, Ir and NiAl, derived from measurements (three are those of functionals that match molecular beams, one of them RPBE), the mean absolute error was 0.41 eV (46% of the mean size) in rev-vdW-DF2, 0.50 (55%) in r²SCAN+rVV10, 0.35 (39%) in optB88-vdW and 0.16 (18%) in RPBE. On average rev-vdW-DF2 put the 7 from the gas 0.56 eV (77%) too low, the 5 splittings on the surface 0.29 eV (31%) too low and the 3 recombinations 0.28 eV (22%) too high. In rev-vdW-DF2, 29 differences between them of over 0.2 eV (0.87 on average) were 58% off, and 86% had the right sign. So rev-vdW-DF2 missed our pass mark (0.2 eV and 25%, with differences under 50% off and 85% right in sign). RPBE met it. Trends between faces are barely tested. No measured case had a halogen, a precursor or a large ligand, or was on Mo or a silicide.", "Against 9 binding energies of H, O and small molecules on Ru, Rh and Ir, derived from measurements, the mean absolute error was 0.33 eV (29% of the mean size) in rev-vdW-DF2, 0.49 (43%) in r²SCAN+rVV10, 0.33 (29%) in optB88-vdW and 0.29 (25%) in RPBE. In rev-vdW-DF2, all of them were too strong. RPBE's error is mostly that of NH₃ and two alkanes, which it binds too weakly or not at all. In rev-vdW-DF2, 7 differences between them of over 0.2 eV (0.61 on average) were 25% off, and 100% had the right sign. So rev-vdW-DF2 missed our pass mark (0.2 eV and 25%, with differences under 50% off and 85% right in sign). Trends between faces are barely tested. No measured case had a halogen, a precursor or a large ligand, or was on Mo or a compound."], "this_network": {"fragments": 70, "steps": {"with a saddle": 96, "with no saddle on their lowest proposed path": 1, "with an estimated top": 2, "dropped, since a fragment of theirs falls apart by itself": 1}, "layers": 15}, "how_steps_are_given": "Each functional's list is the reaction energy and the barrier (electronic, in eV), and log10 of the rate constant per second at 200, 300 and 400 °C. All are for the bare face, and count from reactants that lie apart, so crowding changes them. A rate is the constant times each reactant's coverage, and a landing's is for one site at its dose's pressure. The bonds and the prefactor are rev-vdW-DF2's, and the prefactor goes with the electronic barrier at 300 °C. The lists of fastest steps rank only scissions, chosen transfers and desorption, and not additions or most other reverse steps, which may be faster.", "cycle": {"simulation": "rev-vdW-DF2's at 400 °C", "outcome": "the cycles deposit an excess of the co-reactant's metal, with solid AlN favoured; the co-reactant by itself, from the clean face, goes on depositing its own metal", "route": "A closed route for one unit of film, which doesn't run at any useful rate. It's pieced together from the commonest steps in any of that simulation's cycles, with a preference for taking up a co-reactant and for ordinary by-products.", "net": {"reaction": "2 Ni(iPr-dad)2(g) + 3 AlH3(N(CH3)3)(g) → Ni2Al3(s) + 3 N(CH3)3(g) + 32/3 CH3CCH(g) + 19/6 H2(g) + 8 NH3(g)", "electronic energy, and free energy at 200, 300 and 400 °C with each gas at 1 bar, in eV": {"rev-vdW-DF2": [17.0, 0.18, -3.05, -6.27], "r²SCAN+rVV10": [17.81, 0.99, -2.24, -5.45], "optB88-vdW": [17.5, 0.68, -2.55, -5.76], "RPBE": [10.39, -6.43, -9.66, -12.87]}, "agreement": "The functionals agree on the sign at 300 °C, where they differ by up to 7.42 eV, or 170% of its mean size.", "by_other_methods": {"about": "Enthalpy at 298 K, partly from measurement. The gases and the solid's free atoms are in each method, in Gaussians, with rev-vdW-DF2's vibrations. The atoms condense by their elements' measured enthalpies of sublimation (CRC Handbook, 2000), and a compound forms from its elements in rev-vdW-DF2. It has no spin–orbit coupling, whose lowering of a heavy atom would put deposition further downhill. No rate or simulation uses it. Against the tabulated enthalpies of 12 reductions of gaseous halides and oxides by H₂, the mean absolute error was 0.46 eV (20% of the mean size) in ωB97M-V, 0.55 (23%) in ωB97M(2) and 0.35 (15%) in CCSD(T). So ωB97M-V missed our pass mark (0.5 eV and 15%). On the 26 reactions by which the slabs' methods were checked, the mean absolute error was 0.72 eV (21% of the mean size) in ωB97M-V, 0.85 (25%) in ωB97M(2) and 0.32 (9.4%) in CCSD(T). On the 3 that burn ligands, the mean absolute error was 1.68 eV (2.7% of the mean size) in ωB97M-V, 1.68 (2.7%) in ωB97M(2) and 0.32 (2.1%) in CCSD(T) (on the 1 that gave a value). No scored case had Rh or Ir. The double hybrid ωB97M(2) can break down on Ni and Co complexes: it gives 4.0 eV for Ni(CO)4 → Ni + 4 CO, over twice CCSD(T)'s 1.9. No scored case had Co.", "enthalpy_at_25_°C_eV": {"ωB97M-V": 13.72, "ωB97M(2)": 14.62}}}, "doses": [{"dose": "Ni(iPr-dad)2", "sum": "2 Ni(iPr-dad)2(g) + 3 Al* + 39 C* → Ni2Al3(s) + 32/3 CH2CC* + 19/6 H2(g) + 4/3 C2* + 109/3 CH* + 8 N*", "steps": [{"step": "Ni(iPr-dad)2(g) → Ni(iPr-dad)2*", "times": "2", "rev-vdW-DF2": [-2.54, 0.0, 3.6, 3.6, 3.6], "r²SCAN+rVV10": [-2.68, 0.0, 3.6, 3.6, 3.6], "optB88-vdW": [-2.77, 0.0, 3.6, 3.6, 3.6], "RPBE": [-0.09, 0.0, -2.2, -2.3, -2.2]}, {"step": "Ni(iPr-dad)2* → Ni(iPr-dad)* + CH3CH(CH3)NCHCHNC(CH3)CH3* + H*", "times": "2", "note": "No minimum was found for Ni(CH3CH(CH3)NCHCHNC(CH3)CH3)(iPr-dad)*, whose pieces stand for it.", "rev-vdW-DF2": [-4.28, 1.04, 1.9, 3.7, 4.9], "r²SCAN+rVV10": [-4.31, 1.19, 0.4, 2.4, 3.8], "optB88-vdW": [-4.3, 1.02, 2.2, 3.9, 5.1], "RPBE": [-4.1, 1.03, 2.0, 3.7, 4.9], "bonds_at_the_saddle": "C–H 1.78 Å", "log10_prefactor": 12.8}, {"step": "Ni(iPr-dad)* → Ni* + iPr-dad*", "times": "2", "note": "Its lowest proposed path had no saddle. Any further barrier is the height of a pose on that path over the lowest one.", "rev-vdW-DF2": [-0.15, 7.6, 8.6, 9.2], "r²SCAN+rVV10": [0.03, 0.6, 7.1, 8.1, 8.9], "optB88-vdW": [-0.18, 0.51, 8.1, 8.9, 9.6], "RPBE": [-0.13, 7.6, 8.6, 9.3], "log10_prefactor": 13.4}, {"step": "iPr-dad* → CH3CH(CH3)NCHCHNC(CH3)CH3* + H*", "times": "2", "rev-vdW-DF2": [-0.14, 1.03, 3.8, 5.5, 6.7], "r²SCAN+rVV10": [-0.13, 1.02, 3.9, 5.6, 6.8], "optB88-vdW": [-0.21, 0.99, 4.2, 5.8, 7.0], "RPBE": [0.0, 0.89, 5.3, 6.7, 7.8], "bonds_at_the_saddle": "C–H 1.75 Å", "log10_prefactor": 14.6}, {"step": "CH3CH(CH3)NCHCHNC(CH3)CH3* → CH3C(CH3)NCHCH* + CH3CH(CH3)N*", "times": "4", "rev-vdW-DF2": [-0.45, 1.16, 1.5, 3.6, 5.0], "r²SCAN+rVV10": [-0.57, 1.23, 0.8, 3.0, 4.5], "optB88-vdW": [-0.51, 1.1, 2.2, 4.1, 5.5], "RPBE": [-0.54, 1.14, 1.8, 3.8, 5.2], "bonds_at_the_saddle": "C–N 2.16 Å", "log10_prefactor": 13.8}, {"step": "CH3C(CH3)NCHCH* → CH3C(CH3)N* + C2H2*", "times": "4", "rev-vdW-DF2": [-0.96, 0.93, 5.4, 7.1, 8.3], "r²SCAN+rVV10": [-1.13, 0.84, 6.4, 7.9, 9.0], "optB88-vdW": [-1.03, 0.85, 6.2, 7.8, 8.9], "RPBE": [-0.82, 0.66, 8.3, 9.4, 10.3], "bonds_at_the_saddle": "C–N 2.31 Å", "log10_prefactor": 15.3}, {"step": "CH3CH(CH3)N* → CH3C(CH3)N* + H*", "times": "4", "rev-vdW-DF2": [0.11, 0.64, 7.5, 8.4, 9.1], "r²SCAN+rVV10": [0.1, 0.74, 6.4, 7.6, 8.4], "optB88-vdW": [0.08, 0.63, 7.6, 8.6, 9.2], "RPBE": [0.19, 0.56, 8.3, 9.1, 9.7], "bonds_at_the_saddle": "C–H 1.60 Å", "log10_prefactor": 14.1}, {"step": "CH3C(CH3)N* → CH3CCH3* + N*", "times": "8", "rev-vdW-DF2": [-0.82, 0.85, 5.6, 7.1, 8.1], "r²SCAN+rVV10": [-0.92, 0.75, 6.6, 7.9, 8.9], "optB88-vdW": [-0.91, 0.75, 6.5, 7.9, 8.8], "RPBE": [-0.93, 0.75, 6.6, 7.9, 8.9], "bonds_at_the_saddle": "C–N 2.47 Å", "log10_prefactor": 14.5}, {"step": "CH3CCH3* → CH3CCH2* + H*", "times": "8", "rev-vdW-DF2": [0.09, 1.07, 3.1, 4.9, 6.1], "r²SCAN+rVV10": [-0.04, 1.1, 2.8, 4.6, 5.9], "optB88-vdW": [0.06, 1.06, 3.2, 5.0, 6.2], "RPBE": [0.32, 1.17, 2.1, 4.0, 5.4], "bonds_at_the_saddle": "C–H 1.75 Å", "log10_prefactor": 14.3}, {"step": "CH3CCH2* → CH3CCH* + H*", "times": "8", "rev-vdW-DF2": [-0.38, 8.3, 9.1, 9.8], "r²SCAN+rVV10": [-0.32, 0.6, 7.8, 8.8, 9.5], "optB88-vdW": [-0.46, 0.53, 8.5, 9.3, 9.9], "RPBE": [-0.36, 0.57, 8.1, 9.0, 9.7], "bonds_at_the_saddle": "C–H 1.75 Å", "log10_prefactor": 14.0}, {"step": "CH3CCH* → CH2CCH* + H*", "times": "8", "rev-vdW-DF2": [-0.08, 1.13, 2.1, 4.0, 5.3], "r²SCAN+rVV10": [-0.2, 1.1, 2.4, 4.2, 5.5], "optB88-vdW": [-0.1, 1.16, 1.7, 3.7, 5.0], "RPBE": [-0.04, 1.22, 1.2, 3.2, 4.6], "bonds_at_the_saddle": "C–H 1.63 Å", "log10_prefactor": 13.9}, {"step": "CH2CCH* → CH2CC* + H*", "times": "8", "rev-vdW-DF2": [0.5, 1.57, -1.8, 0.9, 2.8], "r²SCAN+rVV10": [0.51, 1.62, -2.3, 0.5, 2.4], "optB88-vdW": [0.44, 1.55, -1.6, 1.1, 3.0], "RPBE": [0.54, 1.62, -2.3, 0.5, 2.4], "bonds_at_the_saddle": "C–H 1.98 Å", "log10_prefactor": 14.7}, {"step": "C2H2* → CHC* + H*", "times": "4", "rev-vdW-DF2": [0.66, 1.6, -2.4, 0.4, 2.4], "r²SCAN+rVV10": [0.63, 1.61, -2.5, 0.3, 2.2], "optB88-vdW": [0.65, 1.6, -2.4, 0.4, 2.3], "RPBE": [0.62, 1.63, -2.7, 0.1, 2.1], "bonds_at_the_saddle": "C–H 1.86 Å", "log10_prefactor": 14.4}, {"step": "CHC* → C2* + H*", "times": "4", "rev-vdW-DF2": [0.35, 1.04, 3.2, 5.0, 6.2], "r²SCAN+rVV10": [0.42, 1.04, 3.2, 4.9, 6.2], "optB88-vdW": [0.23, 0.98, 3.9, 5.5, 6.7], "RPBE": [0.44, 1.13, 2.2, 4.2, 5.5], "bonds_at_the_saddle": "C–H 1.71 Å", "log10_prefactor": 14.1}, {"step": "C* + H* → CH*", "times": "39", "rev-vdW-DF2": [-0.57, 1.39, -1.4, 1.1, 2.9], "r²SCAN+rVV10": [-0.58, 1.54, -3.0, -0.2, 1.8], "optB88-vdW": [-0.5, 1.44, -1.9, 0.7, 2.5], "RPBE": [-0.61, 1.41, -1.7, 0.9, 2.7], "bonds_at_the_saddle": "C–H 1.79 Å", "log10_prefactor": 13.3}, {"step": "CH* + H* → CH2*", "times": "8/3", "rev-vdW-DF2": [0.58, 1.8, -5.9, -2.6, -0.2], "r²SCAN+rVV10": [0.78, 1.95, -7.5, -3.9, -1.3], "optB88-vdW": [0.6, 1.87, -6.7, -3.2, -0.8], "RPBE": [0.43, 1.81, -6.0, -2.7, -0.3], "bonds_at_the_saddle": "C–H 1.60 Å", "log10_prefactor": 13.3}, {"step": "C2* + CH2* → CH2CC*", "times": "8/3", "rev-vdW-DF2": [-0.25, 1.01, 1.9, 3.8, 5.1], "r²SCAN+rVV10": [-0.35, 0.95, 2.5, 4.3, 5.6], "optB88-vdW": [-0.14, 1.08, 1.1, 3.1, 4.5], "RPBE": [-0.21, 1.06, 1.3, 3.3, 4.7], "bonds_at_the_saddle": "C–C 2.08 Å", "log10_prefactor": 12.7}, {"step": "2 H* → H2*", "times": "19/6", "rev-vdW-DF2": [0.8, 1.05, 2.4, 4.2, 5.6], "r²SCAN+rVV10": [0.92, 1.19, 0.9, 3.0, 4.5], "optB88-vdW": [0.87, 1.13, 1.5, 3.5, 5.0], "RPBE": [0.73, 1.05, 2.3, 4.2, 5.6], "bonds_at_the_saddle": "H–H 0.92 Å", "log10_prefactor": 13.4}, {"step": "H2* → H2(g)", "times": "19/6", "rev-vdW-DF2": [0.05, 0.05, 11.5, 11.4, 11.3], "r²SCAN+rVV10": [0.05, 0.05, 11.5, 11.4, 11.3], "optB88-vdW": [0.06, 0.06, 11.3, 11.3, 11.2], "RPBE": [-0.01, 0.0, 12.1, 11.9, 11.8], "log10_prefactor": 11.8}, {"step": "Ni* → Ni(s)", "times": "2", "reaction_energy_eV": {"rev-vdW-DF2": 0.06, "r²SCAN+rVV10": -0.2, "optB88-vdW": 0.13, "RPBE": 0.2}}, {"step": "2/3 Ni(s) + Al* → 1/3 Ni2Al3(s)", "times": "3", "reaction_energy_eV": {"rev-vdW-DF2": -0.96, "r²SCAN+rVV10": -1.05, "optB88-vdW": -0.91, "RPBE": -0.89}}]}, {"dose": "AlH3(N(CH3)3)", "sum": "3 AlH3(N(CH3)3)(g) + 32/3 CH2CC* + 4/3 C2* + 109/3 CH* + 8 N* → 3 Al* + 3 N(CH3)3(g) + 32/3 CH3CCH(g) + 8 NH3(g) + 39 C*", "steps": [{"step": "AlH3(N(CH3)3)(g) → AlH3(N(CH3)3)*", "times": "3", "rev-vdW-DF2": [-2.08, 0.0, 4.9, 4.9, 4.9], "r²SCAN+rVV10": [-2.41, 0.0, 4.9, 4.9, 4.9], "optB88-vdW": [-2.03, 0.0, 4.9, 4.9, 4.9], "RPBE": [-1.3, 0.0, 4.9, 4.9, 4.9]}, {"step": "AlH3(N(CH3)3)* → AlH2(N(CH3)3)* + H*", "times": "3", "rev-vdW-DF2": [0.09, 0.49, 9.1, 9.9, 10.5], "r²SCAN+rVV10": [0.17, 0.61, 7.9, 8.9, 9.7], "optB88-vdW": [0.06, 0.49, 9.1, 9.9, 10.5], "RPBE": [0.03, 0.41, 9.9, 10.6, 11.1], "bonds_at_the_saddle": "Al–H 2.98 Å", "log10_prefactor": 14.2}, {"step": "AlH2(N(CH3)3)* → AlH(N(CH3)3)* + H*", "times": "3", "rev-vdW-DF2": [-0.09, 0.36, 9.9, 10.5, 11.0], "r²SCAN+rVV10": [-0.05, 0.44, 9.1, 9.8, 10.4], "optB88-vdW": [-0.12, 0.37, 9.8, 10.5, 10.9], "RPBE": [-0.23, 0.32, 10.4, 10.9, 11.3], "bonds_at_the_saddle": "Al–H 2.82 Å", "log10_prefactor": 13.7}, {"step": "AlH(N(CH3)3)* → Al(N(CH3)3)* + H*", "times": "3", "rev-vdW-DF2": [-0.28, 0.29, 10.0, 10.5, 10.9], "r²SCAN+rVV10": [-0.28, 0.33, 9.6, 10.2, 10.6], "optB88-vdW": [-0.31, 0.26, 10.4, 10.8, 11.1], "RPBE": [-0.38, 0.35, 9.3, 9.9, 10.4], "bonds_at_the_saddle": "Al–H 3.05 Å", "log10_prefactor": 13.1}, {"step": "Al(N(CH3)3)* → Al* + N(CH3)3*", "times": "3", "rev-vdW-DF2": [-0.09, 0.68, 6.8, 7.9, 8.8], "r²SCAN+rVV10": [-0.04, 0.83, 5.1, 6.6, 7.7], "optB88-vdW": [-0.09, 0.65, 7.1, 8.3, 9.1], "RPBE": [0.21, 0.66, 7.0, 8.2, 9.0], "bonds_at_the_saddle": "Al–N 3.43 Å", "log10_prefactor": 13.9}, {"step": "N(CH3)3* → N(CH3)3(g)", "times": "3", "rev-vdW-DF2": [1.11, 1.11, 6.1, 7.9, 9.2], "r²SCAN+rVV10": [1.2, 1.2, 5.1, 7.1, 8.5], "optB88-vdW": [1.15, 1.15, 5.6, 7.5, 8.8], "RPBE": [0.3, 0.3, 13.0, 13.1, 13.1], "log10_prefactor": 17.6}, {"step": "CH2CC* + H* → CH2CCH*", "times": "32/3", "rev-vdW-DF2": [-0.5, 1.06, 2.1, 4.1, 5.4], "r²SCAN+rVV10": [-0.51, 1.11, 1.6, 3.6, 5.1], "optB88-vdW": [-0.44, 1.11, 1.6, 3.7, 5.1], "RPBE": [-0.54, 1.08, 1.9, 3.9, 5.3], "bonds_at_the_saddle": "C–H 1.98 Å", "log10_prefactor": 13.4}, {"step": "CH2CCH* + H* → CH3CCH*", "times": "32/3", "rev-vdW-DF2": [0.08, 1.21, 0.2, 2.4, 4.0], "r²SCAN+rVV10": [0.2, 1.3, -0.8, 1.6, 3.3], "optB88-vdW": [0.1, 1.27, -0.4, 1.9, 3.5], "RPBE": [0.04, 1.26, -0.3, 2.0, 3.6], "bonds_at_the_saddle": "C–H 1.63 Å", "log10_prefactor": 13.0}, {"step": "CH3CCH* → CH3CCH(g)", "times": "32/3", "rev-vdW-DF2": [2.66, 2.66, -10.2, -5.4, -2.0], "r²SCAN+rVV10": [2.8, 2.8, -11.7, -6.6, -3.0], "optB88-vdW": [2.72, 2.72, -10.8, -5.9, -2.4], "RPBE": [1.87, 1.87, -1.8, 1.6, 3.9], "log10_prefactor": 18.0}, {"step": "C2* + H* → CHC*", "times": "4/3", "rev-vdW-DF2": [-0.35, 0.69, 5.4, 6.7, 7.6], "r²SCAN+rVV10": [-0.42, 0.62, 6.1, 7.3, 8.1], "optB88-vdW": [-0.23, 0.74, 4.8, 6.2, 7.2], "RPBE": [-0.44, 0.69, 5.4, 6.7, 7.6], "bonds_at_the_saddle": "C–H 1.71 Å", "log10_prefactor": 12.8}, {"step": "CHC* + H* → C2H2*", "times": "4/3", "rev-vdW-DF2": [-0.66, 0.93, 3.1, 4.8, 6.0], "r²SCAN+rVV10": [-0.63, 0.98, 2.6, 4.4, 5.7], "optB88-vdW": [-0.65, 0.95, 2.9, 4.6, 5.8], "RPBE": [-0.62, 1.01, 2.3, 4.1, 5.4], "bonds_at_the_saddle": "C–H 1.86 Å", "log10_prefactor": 13.0}, {"step": "C2H2* + H* → CH2CH*", "times": "4/3", "rev-vdW-DF2": [0.34, 0.99, 2.4, 4.3, 5.6], "r²SCAN+rVV10": [0.28, 0.98, 2.5, 4.3, 5.6], "optB88-vdW": [0.43, 1.04, 1.8, 3.8, 5.2], "RPBE": [0.31, 0.97, 2.6, 4.4, 5.7], "bonds_at_the_saddle": "C–H 1.81 Å", "log10_prefactor": 13.0}, {"step": "CH2CH* → CH2* + CH*", "times": "4/3", "rev-vdW-DF2": [-1.19, 1.16, 2.1, 4.2, 5.7], "r²SCAN+rVV10": [-1.31, 1.07, 3.0, 4.9, 6.3], "optB88-vdW": [-1.26, 1.09, 2.9, 4.8, 6.2], "RPBE": [-1.32, 1.07, 3.0, 5.0, 6.3], "bonds_at_the_saddle": "C–C 2.40 Å", "log10_prefactor": 14.4}, {"step": "CH2* → CH* + H*", "times": "4/3", "rev-vdW-DF2": [-0.58, 1.22, 1.4, 3.5, 4.9], "r²SCAN+rVV10": [-0.78, 1.17, 2.0, 4.0, 5.4], "optB88-vdW": [-0.6, 1.27, 1.0, 3.1, 4.6], "RPBE": [-0.43, 1.39, -0.3, 2.1, 3.7], "bonds_at_the_saddle": "C–H 1.60 Å", "log10_prefactor": 14.3}, {"step": "CH* → C* + H*", "times": "39", "rev-vdW-DF2": [0.57, 1.95, -6.3, -2.9, -0.5], "r²SCAN+rVV10": [0.58, 2.11, -8.0, -4.3, -1.7], "optB88-vdW": [0.5, 1.93, -6.1, -2.7, -0.3], "RPBE": [0.61, 2.03, -7.1, -3.6, -1.0], "bonds_at_the_saddle": "C–H 1.79 Å", "log10_prefactor": 14.3}, {"step": "H* + N* → NH*", "times": "8", "rev-vdW-DF2": [0.43, 1.84, -6.2, -2.8, -0.4], "r²SCAN+rVV10": [2.07, -8.7, -4.9, -2.2], "optB88-vdW": [0.52, 1.91, -7.0, -3.5, -1.0], "RPBE": [0.38, 1.81, -5.9, -2.6, -0.2], "bonds_at_the_saddle": "N–H 1.46 Å", "log10_prefactor": 13.3}, {"step": "NH* + H* → NH2*", "times": "8", "rev-vdW-DF2": [0.05, 1.63, -3.6, -0.7, 1.4], "r²SCAN+rVV10": [0.08, 1.73, -4.7, -1.5, 0.7], "optB88-vdW": [0.14, 1.69, -4.3, -1.2, 0.9], "RPBE": [-0.1, 1.65, -3.8, -0.8, 1.3], "bonds_at_the_saddle": "N–H 1.53 Å", "log10_prefactor": 13.7}, {"step": "NH2* + H* → NH3*", "times": "8", "rev-vdW-DF2": [0.94, 1.78, -5.0, -1.7, 0.5], "r²SCAN+rVV10": [0.99, 1.95, -6.8, -3.3, -0.7], "optB88-vdW": [1.04, 1.83, -5.5, -2.2, 0.2], "RPBE": [0.89, 1.77, -4.9, -1.7, 0.6], "bonds_at_the_saddle": "N–H 1.51 Å", "log10_prefactor": 13.9}, {"step": "NH3* → NH3(g)", "times": "8", "rev-vdW-DF2": [4.2, 6.1, 7.4], "r²SCAN+rVV10": [1.23, 1.23, 3.1, 5.1, 6.6], "optB88-vdW": [4.3, 6.1, 7.4], "RPBE": [0.77, 0.77, 8.0, 9.2, 10.0], "log10_prefactor": 15.9}]}]}, "competing_reactions": {"fastest_steps_of_each_reactant_and_ligand": {"Ni(iPr-dad)2*": [{"step": "Ni(iPr-dad)2* → Ni(iPr-dad)* + CH3CH(CH3)NCHCHNC(CH3)CH3* + H*", "values": "as above"}, {"step": "Ni(iPr-dad)2* → Ni(iPr-dad)* + iPr-dad*", "note": "Its top isn't a converged saddle, but is held where a learned potential's was.", "rev-vdW-DF2": [-4.15, 0.5, 2.6, 4.0], "r²SCAN+rVV10": [-4.18, 0.95, 2.4, 4.1, 5.3], "optB88-vdW": [-4.09, 1.1, 0.8, 2.8, 4.2], "RPBE": [-4.11, 0.54, 6.8, 7.7, 8.4], "log10_prefactor": 12.5}, {"step": "Ni(iPr-dad)2* → Ni(iPr-dad)2(g)", "rev-vdW-DF2": [2.54, 2.54, -7.3, -2.6, 0.6], "r²SCAN+rVV10": [2.68, 2.68, -8.8, -3.9, -0.5], "optB88-vdW": [2.77, 2.77, -9.7, -4.6, -1.1], "RPBE": [0.09, 0.09, 13.0, 13.1, 13.1], "log10_prefactor": 19.7}], "AlH3(N(CH3)3)*": [{"step": "AlH3(N(CH3)3)* → AlH2(N(CH3)3)* + H*", "values": "as above"}, {"step": "AlH3(N(CH3)3)* → AlH3* + N(CH3)3*", "rev-vdW-DF2": [0.0, 1.03, 3.4, 5.3, 6.5], "r²SCAN+rVV10": [0.12, 1.18, 1.8, 3.9, 5.4], "optB88-vdW": [-0.01, 1.02, 3.5, 5.3, 6.6], "RPBE": [0.14, 0.92, 4.6, 6.2, 7.3], "bonds_at_the_saddle": "Al–N 3.23 Å", "log10_prefactor": 14.3}, {"step": "AlH3(N(CH3)3)* → AlH3(N(CH3)3)(g)", "rev-vdW-DF2": [2.08, 2.08, -3.2, 0.5, 3.0], "r²SCAN+rVV10": [2.41, 2.41, -6.8, -2.5, 0.5], "optB88-vdW": [2.03, 2.03, -2.7, 0.9, 3.4], "RPBE": [1.3, 1.3, 5.1, 7.3, 8.8], "log10_prefactor": 18.7}], "iPr-dad*": [{"step": "iPr-dad* → CH3CH(CH3)NCHCH* + CH3CH(CH3)N*", "rev-vdW-DF2": [-1.13, 0.95, 3.9, 5.6, 6.8], "r²SCAN+rVV10": [-1.28, 0.99, 3.4, 5.2, 6.5], "optB88-vdW": [-1.24, 0.86, 4.8, 6.4, 7.5], "RPBE": [-1.36, 0.92, 4.2, 5.8, 7.0], "bonds_at_the_saddle": "N–C 2.10 Å", "log10_prefactor": 13.9}, {"step": "iPr-dad* → CH3CH(CH3)NCHCHNC(CH3)CH3* + H*", "values": "as above"}, {"step": "iPr-dad* → iPr-dad(g)", "rev-vdW-DF2": [3.81, 3.81, -20.0, -13.0, -8.2], "r²SCAN+rVV10": [3.98, 3.98, -21.8, -14.6, -9.5], "optB88-vdW": [3.93, 3.93, -21.3, -14.1, -9.1], "RPBE": [1.91, 1.91, 0.2, 3.6, 6.0], "log10_prefactor": 20.4}], "N(CH3)3*": [{"step": "N(CH3)3* → N(CH3)3(g)", "values": "as above"}, {"step": "N(CH3)3* → CH3N(CH2)CH3* + H*", "rev-vdW-DF2": [-0.57, 1.21, 1.5, 3.4, 4.8], "r²SCAN+rVV10": [-0.63, 1.29, 0.7, 2.7, 4.2], "optB88-vdW": [-0.64, 1.25, 1.1, 3.1, 4.5], "RPBE": [-0.49, 1.34, 0.1, 2.3, 3.8], "bonds_at_the_saddle": "C–H 1.51 Å", "log10_prefactor": 14.1}]}, "the_precursor_alone": {"about": "One dose and purge of the precursor on the clean face at 400 °C, in rev-vdW-DF2's simulation.", "gases_given_off_less_taken_up_per_nm2": {"H2(g)": 5.2, "C2H2(g)": 0.51, "Ni(iPr-dad)2(g)": -0.46}, "left_on_each_nm2": {"N*": 1.8, "CH2CC*": 1.4, "C2*": 0.83, "CH*": 0.37, "Al*": 0.27, "C*": 0.064}, "one_of_its_routes": "Ni2Al3(s) + Ni(iPr-dad)2(g) → 3 NiAl(s) + 2 C2H2(g) + 4 CH2CC* + 10 H2(g) + 4 N*", "steps": [{"step": "Ni(iPr-dad)2(g) → Ni(iPr-dad)2*", "values": "as above"}, {"step": "Ni(iPr-dad)2* → Ni(iPr-dad)* + CH3CH(CH3)NCHCHNC(CH3)CH3* + H*", "values": "as above"}, {"step": "Ni(iPr-dad)* → Ni* + iPr-dad*", "values": "as above"}, {"step": "iPr-dad* → CH3CH(CH3)NCHCHNC(CH3)CH3* + H*", "values": "as above"}, {"step": "CH3CH(CH3)NCHCHNC(CH3)CH3* → CH3C(CH3)NCHCH* + CH3CH(CH3)N*", "times": "2", "values": "as above"}, {"step": "CH3C(CH3)NCHCH* → CH3C(CH3)N* + C2H2*", "times": "2", "values": "as above"}, {"step": "CH3CH(CH3)N* → CH3C(CH3)N* + H*", "times": "2", "values": "as above"}, {"step": "CH3C(CH3)N* → CH3CCH3* + N*", "times": "4", "values": "as above"}, {"step": "CH3CCH3* → CH3CCH2* + H*", "times": "4", "values": "as above"}, {"step": "CH3CCH2* → CH3CCH* + H*", "times": "4", "values": "as above"}, {"step": "CH3CCH* → CH2CCH* + H*", "times": "4", "values": "as above"}, {"step": "CH2CCH* → CH2CC* + H*", "times": "4", "values": "as above"}, {"step": "C2H2* → C2H2(g)", "times": "2", "rev-vdW-DF2": [2.91, 2.91, -13.5, -8.2, -4.4], "r²SCAN+rVV10": [3.1, 3.1, -15.5, -9.8, -5.8], "optB88-vdW": [2.95, 2.95, -13.9, -8.5, -4.7], "RPBE": [2.28, 2.28, -6.8, -2.7, 0.2], "log10_prefactor": 17.4}, {"step": "2 H* → H2*", "times": "10", "values": "as above"}, {"step": "H2* → H2(g)", "times": "10", "values": "as above"}, {"step": "Ni* → Ni(s)", "values": "as above"}, {"step": "Ni2Al3(s) → 2 NiAl(s) + Al*", "times": "3/2", "reaction_energy_eV": {"rev-vdW-DF2": 0.41, "r²SCAN+rVV10": 0.47, "optB88-vdW": 0.44, "RPBE": 0.33}}, {"step": "2/3 Ni(s) + Al* → 1/3 Ni2Al3(s)", "times": "3/2", "values": "as above"}]}, "by_thermodynamics": {"about": "Each reactant's most favourable overall reaction by itself or with the film, whatever its rate, among the calculated solids and this network's gases, by rev-vdW-DF2's free energy at 300 °C.", "Ni(iPr-dad)2": {"reaction": "5 Ni2Al3(s) + Ni(iPr-dad)2(g) → 11 NiAl(s) + 4 AlN(s) + 8 C(s) + 8 CH4(g)", "electronic energy, and free energy at 200, 300 and 400 °C with each gas at 1 bar, in eV": {"rev-vdW-DF2": [-15.77, -20.77, -21.67, -22.53], "r²SCAN+rVV10": [-17.01, -22.01, -22.91, -23.77], "optB88-vdW": [-16.17, -21.17, -22.06, -22.93], "RPBE": [-14.79, -19.79, -20.68, -21.55]}, "agreement": "The functionals agree on the sign at 300 °C, where they differ by up to 2.23 eV, or 10% of its mean size."}, "AlH3(N(CH3)3)": {"reaction": "AlH3(N(CH3)3)(g) → AlN(s) + 3 CH4(g)", "electronic energy, and free energy at 200, 300 and 400 °C with each gas at 1 bar, in eV": {"rev-vdW-DF2": [-4.87, -5.97, -6.21, -6.44], "r²SCAN+rVV10": [-5.29, -6.39, -6.63, -6.86], "optB88-vdW": [-4.94, -6.04, -6.27, -6.5], "RPBE": [-4.98, -6.09, -6.32, -6.55]}, "agreement": "The functionals agree on the sign at 300 °C, where they differ by up to 0.42 eV, or 7% of its mean size."}}, "decomposition_in_the_gas": {"method": "Single points in Gaussian bases in our DFT code, on PBE0-D3(BJ) structures, for the single steps that a search with the learned potential OrbMol-v2 found likeliest. Saddles have transition-state theory's rates, and bonds that break without one a ceiling, from rejoining at every collision. The rates are for 10 Pa of the vapour in 100 Pa of N2, and are forward ones alone, so less is lost where the products rejoin. Surfaces, chains and routes of several steps aren't counted, and can be far faster. Against 5 measured rates of silanes' and aluminium alkyls' eliminations at high pressure, the rates were off by a mean factor of 18.1 in ωB97M-V, 19.8 in PBE0-D3(BJ) and 86.0 in r²SCAN-D4. As free-energy barriers, in ωB97M-V, 8 differences between them of over 0.2 eV (0.68 on average) were 29% off, and 100% had the right sign. So ωB97M-V missed our pass mark (tenfold, with differences under 50% off and 85% right in sign). No transition metal's rate was checked, nor the slowing at low pressure. These rates aren't in the simulation.", "Ni(iPr-dad)2": {"fastest_at_400_°C": "Ni(iPr-dad)2 → Ni(iPr-dad) + iPr-dad", "doubts": ["Some of these results are doubtful; see the notes after them."], "log10 of a ceiling on the calculated channels' forward rate per second at 200, 300 and 400 °C": {"ωB97M-V": [-4.8, -0.2, 3.0], "PBE0-D3(BJ)": [-4.6, -0.4, 2.6], "r²SCAN-D4": [-3.1, 0.8, 3.5], "ωB97M(2)": [-3.0, 1.3, 4.3]}, "notes_on_the_results": {"doubts": ["The fastest channel, Ni(iPr-dad)2 → Ni(iPr-dad) + iPr-dad, needs a change of spin, so its real rate may be lower by many powers of ten."]}}, "AlH3(N(CH3)3)": {"fastest_at_400_°C": "AlH3(N(CH3)3) → AlH3 + N(CH3)3", "log10 of a ceiling on the calculated channels' forward rate per second at 200, 300 and 400 °C": {"ωB97M-V": [2.3, 4.2, 5.3], "PBE0-D3(BJ)": [2.3, 4.2, 5.3], "r²SCAN-D4": [2.0, 4.1, 5.2], "ωB97M(2)": [2.2, 4.2, 5.3], "CCSD(T)": [2.1, 4.1, 5.3]}}}}, "simulated_growth": {"about": "Simulated every 25 °C. Growth is the metal's atoms a nm² in the last cycle, and counts from 0.15. It's unlimited, as in chemical vapour deposition, if it's over 30 or if a dose of the precursor by itself still deposits over a quarter as much after 200 to 1,900 s of it, on the shared steps, which lack any traps or routes that this cycle's add. That deposit may then still be changing, by tenfold or more. What one reactant deposits otherwise is named at about that share, and etching is a net loss of the metal. Such rates assume an endless supply of gas. Self-limited growth needn't be saturated, since the cycle may clear the residues that stop a reactant by itself. A window is where growth is self-limited, the metal's share of the deposit is within 9 at.% of the film's, the precursor doesn't go on depositing with its residues, and no foreign solid is named. One is named only if it's favoured at the end of every dose (in unlimited growth, of the precursor's), among the elements and the incomplete set of compounds, nearly all binary, that were calculated. The face also has to hold over one atom a nm² of each of its foreign elements, even if only in whole ligands, so a solid may be favoured within a window too. Of several, the one that gains most for each of its atoms is named, though another may be more stable. All four functionals put every checked deposition from a halide, a carbonyl or RuO4 too far uphill, by about half of its enthalpy's mean size, so a lack of growth, or etching, may be false even where they agree.", "doubt": "As the precursor lands, a ligand already lets go of much of its hold on the metal, so its binding includes that, and its first barriers aren't those of the whole molecule. Whether a search finds such a form is partly chance, and can make similar precursors' binding differ by over 2 eV. The precursor's carbon has no sink in the model's main runs, so any that stays shuts the face, and limits the growth by assumption. A lack of deposition by the precursor alone, or a window's upper end, is therefore no sign that it's stable. In the other limit, if its carbon can also become graphite with no barrier, which may be too easy, the precursor alone still stops up to 650 °C in rev-vdW-DF2. Other residues, or fragments that don't reach bare C, can still shut the face, so that is no sign of stability either.", "rev-vdW-DF2": {"outcomes": {"50 to 650 °C": "the cycles deposit an excess of the co-reactant's metal, with solid AlN favoured; the co-reactant by itself, from the clean face, goes on depositing its own metal"}, "°C": [100, 150, 200, 250, 300, 350, 400], "Ni in a cycle": [0, 0, 0.0059, 0, 0, 0, 0], "Al in a cycle": [580000, 960000, 870000, 960000], "Ni from the precursor alone, with no sink for its carbon": [0, 0, 0, 0, 0, 0, 0], "Ni from the precursor alone, if its residues can form solids, and its carbon graphite, with no barrier": [0, 0, 0, 0, 0, 0, 0], "atoms from AlH3(N(CH3)3) alone, in one dose after a long exposure of the clean face": [2700000, 830000], "still_changing_in_the_last_cycle": "150 to 175 and 375 to 400 °C", "C left in broken ligands by its first dose": [10, 10, 9.5, 8.2, 7.0, 6.7, 6.3]}, "r²SCAN+rVV10": {"outcomes": {"50 °C": "no growth of Ni2Al3, with solid AlN favoured; the co-reactant by itself, from the clean face, goes on depositing its own metal", "75 to 650 °C": "the cycles deposit an excess of the co-reactant's metal, with solid AlN favoured; the co-reactant by itself, from the clean face, goes on depositing its own metal"}, "°C": [100, 150, 200, 250, 300, 350, 400], "Ni in a cycle": [0, 0, 0, 0, 0, 0, 0], "Al in a cycle": [32, 14000, 140000, 100000, 2800000], "Ni from the precursor alone, with no sink for its carbon": [0, 0, 0, 0, 0, 0, 0], "Ni from the precursor alone, if its residues can form solids, and its carbon graphite, with no barrier": [0, 0, 0, 0, 0, 0, 0], "atoms from AlH3(N(CH3)3) alone, in one dose after a long exposure of the clean face": [34, 3600000, 4800000], "still_changing_in_the_last_cycle": "200 to 225 and 375 to 475 °C", "C left in broken ligands by its first dose": [11, 11, 9.7, 9.1, 7.3, 6.6, 6.0], "at_50_°C_where_the_cycles_give_no_growth": {"left_on_each_nm2": {"Al*": 5.9, "H*": 3.9, "AlH3(N(CH3)3)*": 3.0, "CH3CH(CH3)NCHCHNC(CH3)CH3*": 1.4}, "most_limiting_step": "The face is still slowly filling with C and N, of which the doses remove less than they bring."}}, "optB88-vdW": {"outcomes": {"50 to 650 °C": "the cycles deposit an excess of the co-reactant's metal, with solid AlN favoured; the co-reactant by itself, from the clean face, goes on depositing its own metal"}, "°C": [100, 150, 200, 250, 300, 350, 400], "Ni in a cycle": [0, 0, 0, 0, 0, 0, 0], "Al in a cycle": [470000, 1100000, 1500000, 1300000], "Ni from the precursor alone, with no sink for its carbon": [0, 0, 0, 0, 0, 0, 0], "Ni from the precursor alone, if its residues can form solids, and its carbon graphite, with no barrier": [0, 0, 0, 0, 0, 0, 0], "atoms from AlH3(N(CH3)3) alone, in one dose after a long exposure of the clean face": [1300000, 1200000], "still_changing_in_the_last_cycle": "100 °C", "C left in broken ligands by its first dose": [11, 11, 10, 9.4, 7.6, 7.0, 6.3]}, "RPBE": {"outcomes": {"50 to 550 °C": "the cycles deposit an excess of the co-reactant's metal; the co-reactant by itself, from the clean face, goes on depositing its own metal", "575 to 650 °C": "the cycles deposit an excess of the co-reactant's metal, with solid AlN favoured; the co-reactant by itself, from the clean face, goes on depositing its own metal"}, "°C": [100, 150, 200, 250, 300, 350, 400], "Ni in a cycle": [0, 0, 0, 0, 0, 0, 0], "Al in a cycle": [1100000, 4400000, 9200000, 10000000, 10000000], "Ni from the precursor alone, with no sink for its carbon": [0, 0, 0, 0, 0, 0, 0], "Ni from the precursor alone, if its residues can form solids, and its carbon graphite, with no barrier": [0, 0, 0, 0, 0, 0, 0], "atoms from AlH3(N(CH3)3) alone, in one dose after a long exposure of the clean face": [1100000, 4400000, 9200000, 10000000, 10000000], "still_changing_in_the_last_cycle": "550 to 650 °C", "C left in broken ligands by its first dose": [0, 0, 0, 0, 0, 0, 0]}, "rev-vdW-DF2, if every adsorbate crowds every other": {"50 to 650 °C": "the cycles deposit an excess of the co-reactant's metal, with solid AlN favoured; the co-reactant by itself, from the clean face, goes on depositing its own metal"}}, "one_simulated_cycle": {"about": "Cycle 100 of rev-vdW-DF2's simulation at 400 °C, on each nm². Only the largest amounts are given.", "doses": [{"dose": "Ni(iPr-dad)2", "gases_given_off_less_taken_up": {"H2(g)": 0.052}, "left_after_its_purge": {"Al*": 12, "N*": 4.3, "CH*": 3.8, "C*": 0.31}, "change_in_solids": {"Al(s)": 0.044}}, {"dose": "AlH3(N(CH3)3)", "gases_given_off_less_taken_up": {"H2(g)": 1400000, "AlH3(N(CH3)3)(g)": -960000, "N(CH3)3(g)": 960000}, "left_after_its_purge": {"Al*": 12, "N*": 4.3, "CH*": 3.9, "C*": 0.21}, "change_in_solids": {"Al(s)": 960000}}]}, "simulated_window_up_to_400_°C": {"rev-vdW-DF2": "none", "r²SCAN+rVV10": "none", "optB88-vdW": "none", "RPBE": "none", "agreement": "No functional has one.", "rev-vdW-DF2, if every adsorbate crowds every other": "none"}}